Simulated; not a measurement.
{"step": "Al(CH3)3F* → Al(CH3)3* + F*", "face": "RuAl(110)", "about": "Part of a network of reactions for the thermal atomic layer deposition of RuAl on itself. The slab was cut from the crystal at rev-vdW-DF2's lattice (a = 2.993 Å), and is 6.3 Å thick, with its lowest 50% of atoms held and Al and Ru outermost. In rev-vdW-DF2 its surface energy is 42% above that of the lowest face that was tried, (100), at chemical potentials midway between those of the film's equilibria with its two neighbouring solids. In rev-vdW-DF2's tests of this slab with Cl, CO and an adatom, a finer k-mesh than the energies' moved an energy of adsorption by up to 0.007 eV (0.4%), a wider cell (where the site was the same) by 0.01 eV (0.6%), and more held layers by 0.05 eV (2.7%), where the percentages are of those energies' mean size. The clean slab has no moment in rev-vdW-DF2, but r²SCAN+rVV10 has a magnetic state that is 1 meV an atom lower, which isn't used.", "method": "Plane-wave PAW DFT in our DFT code. rev-vdW-DF2 made the structures and vibrations, from starts that learned potentials proposed, and r²SCAN+rVV10, optB88-vdW and RPBE are single points on those structures. optB88-vdW is close kin to rev-vdW-DF2, so their agreement shows little, and RPBE has no dispersion, so it binds large fragments too weakly. A star marks what is adsorbed. Each fragment is alone in its cell on a clean face, where a film that grows is crowded and rough. Energies are electronic, with no zero-point energy unless they say so. The slab is Al32Ru32, with its lowest 32 atoms held, in a cell of 1.01 nm² by 25 Å, with a dipole correction. Its k-mesh is 2×2 shifted for structures and 3×3 for energies, which are extrapolated from a Gaussian smearing of 0.2 eV. Each energy had a search for lower electronic states. rev-vdW-DF2's also tested for a magnet, and the other methods have spin only where it found one. Wavenumbers are with the slab held still, so by the reduced mass the stretch of a bond to one of its atoms is too low, by up to about half where that atom is much the lighter. Reactants and products are each at their lowest found, and apart, from runs that aren't among those timed here. For a metal complex that any cycle doses, a whole silane, H2, O2, O3 and N2O, that is only among the forms in which it lands from the gas. Atoms count as bonded within 1.22 times the sum of their covalent radii plus 0.1 Å, and hollows of different stacking aren't told apart.", "search": "The learned potential PET-MAD began 36 scans and 80 guesses with the bonds half made, and refined the lowest. Another learned potential climbed from 32 copies of the lowest tops. A second search began from a low pose of Al(CH3)3F* that DFT had relaxed, and DFT also tried pulling that apart. DFT tried 1 of the lowest paths, and a lower one may exist. Moves between sites and conformers are taken to be faster than the step. One calculator jumped between all these structures, which is the likely cause of any warning on its trajectory's energy.", "known_errors": ["Against 15 barriers of small molecules on Ru, Rh, Ir and NiAl, derived from measurements (three are those of functionals that match molecular beams, one of them RPBE), the mean absolute error was 0.41 eV (46% of the mean size) in rev-vdW-DF2, 0.50 (55%) in r²SCAN+rVV10, 0.35 (39%) in optB88-vdW and 0.16 (18%) in RPBE. On average rev-vdW-DF2 put the 7 from the gas 0.56 eV (77%) too low, the 5 splittings on the surface 0.29 eV (31%) too low and the 3 recombinations 0.28 eV (22%) too high. In rev-vdW-DF2, 29 differences between them of over 0.2 eV (0.87 on average) were 58% off, and 86% had the right sign. So rev-vdW-DF2 missed our pass mark (0.2 eV and 25%, with differences under 50% off and 85% right in sign). RPBE met it. Trends between faces are barely tested. No measured case had a halogen, a precursor or a large ligand, or was on Mo or a silicide.", "In all 26 whole reactions that were checked against tabulated enthalpies (of metal halides, carbonyls and RuO₄), all four methods put the way from the gaseous precursor to the film too far uphill, by a mean 1.6 to 1.9 eV a molecule (47% to 57% of the mean size). Their spread doesn't show this error, and how it's shared among the steps is unknown.", "A random 162 steps were searched again on PET-MAD alone, about three times as hard and from another seed. In rev-vdW-DF2 its top was over 0.1 eV lower (about 14% of a typical barrier) in 24, and that much higher in 11. Only 10 of the lower ones were converged saddles that lead to the products, and those were at most 0.5 eV lower.", "As a test of the program alone, VASP made r²SCAN+rVV10 single points on the same structures for 1099 steps of smaller fragments without spin. Its barriers differed from our DFT code's by a mean 0.004 eV (0.6% of their mean size), and by at most 0.03."], "outcome": "On the lowest proposed path DFT couldn't converge this step's saddle, so the barrier is only an estimate, which may be too high or too low. The top is no stationary point: DFT relaxed it with its reacting coordinates held where PET-MAD's path was highest, and with springs on any other bond within the adsorbate that was about to part. ", "reaction_energy_eV": {"rev-vdW-DF2": -0.14, "r²SCAN+rVV10": -0.14, "optB88-vdW": -0.12, "RPBE": -0.14, "range": "0.02 eV, 15% of their mean size (0.02 eV without RPBE)", "signs": "agree"}, "in_rev-vdW-DF2": {"apart": {"Al(CH3)3F*": "Al to 1 Al and 1 Ru; C to 2 Ru; H to 1 Ru; F to 1 Al", "Al(CH3)3*": "Al to 1 Al and 2 Ru; C to 1 Ru (×2)", "F*": "F to 2 Al"}, "at_the_top": {"bonds_to_the_slab_Å": {"Al1–Al(s)": [3.05], "Al1–Ru(s)": [3.14], "C2–Ru(s)": [2.47], "C6–Ru(s)": [2.5], "H7–Ru(s)": [2.0], "F14–Al(s)": [1.83]}, "own_bonds_Å": {"Al1–C2": 2.01, "Al1–C6": 2.0, "Al1–C10": 1.97, "Al1–F14": 2.09}, "bader_charge_e": -0.78, "bader_charges_e": {"Al1": 2.31, "C2": -0.75, "C6": -0.75, "C10": -0.67, "F14": -0.94}, "work_function_eV": {"clean": 4.91, "with_it": 4.87}, "d_band_centre_of_the_bonded_atoms_when_clean_eV": -0.83, "largest_move_of_a_slab_atom_Å": 0.18}}, "notes_on_the_results": {"doubts": ["Al(CH3)3F* is 0.11 eV higher in rev-vdW-DF2 in the lowest pose found with no bond past the usual limit."]}, "run_times": ["a search for a fragment's poses with the learned potential PET-MAD (78 atoms): 993 s on 16 vCPUs (Intel Xeon).", "a search for a step's saddles with the learned potential PET-MAD, 2 runs (78 atoms): 1,953 to 2,145 s each on 16 vCPUs (AMD EPYC, Intel Xeon).", "rev-vdW-DF2 search for a saddle and its ends in our DFT code, with the learned potential PET-MAD choosing the steps, 4 runs (78 atoms): 427 to 11,555 s each on 16 vCPUs (AMD EPYC, Intel Xeon).", "rev-vdW-DF2 relaxation of a slab in our DFT code (64 atoms): 22 s on 16 vCPUs (AMD EPYC).", "rev-vdW-DF2 single point on a slab in our DFT code, with a search for lower electronic states, 3 runs (64 to 78 atoms): 15 to 615 s each on 16 vCPUs (AMD EPYC, Intel Xeon).", "r²SCAN+rVV10 single point on a slab in our DFT code, with a search for lower electronic states, 2 runs (64 to 78 atoms): 187 to 202 s each on 16 vCPUs (Intel Xeon).", "optB88-vdW single point on a slab in our DFT code, with a search for lower electronic states, 2 runs (64 to 78 atoms): 29 to 67 s each on 16 vCPUs (AMD EPYC, Intel Xeon).", "RPBE single point on a slab in our DFT code, with a search for lower electronic states, 2 runs (64 to 78 atoms): 24 to 87 s each on 16 vCPUs (AMD EPYC, Intel Xeon).", "searches for saddles and their ends with a learned potential, and not DFT (78 atoms): 32 s on one shared H100.", "rev-vdW-DF2 force constants of an adsorbate by finite differences in our DFT code, 3 runs (78 atoms): 285 to 996 s each on 16 vCPUs (AMD EPYC, Intel Xeon)."]}